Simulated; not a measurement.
{"formula": "Sb2TeI", "space_group": "R-3m", "property": "effective masses", "method": {"name": "r²SCAN+rVV10 without spin–orbit coupling or phonons, as the bare bands' conductivity masses, averaged over each edge's carriers at 300 K", "program": "The DFT code and BoltzTraP2 26.3.1", "known_error": "In our tests on two lead chalcogenides, of whose gaps spin–orbit coupling takes much, masses without it were about four times the measured ones or more."}, "notes": ["A carrier's mass is the harmonic mean over directions.", "The distance to the next band is the least at one k-point, among the states within 0.1 eV of the edge.", "A density-of-states mass gives the effective density of states at 300 K, and can lie under the conductivity mass where a band isn't parabolic.", "Coordinates of k are in the reciprocal axes of the conventional cell.", "The remaining notes are on the crystal's structure and ground state.", "The ground state's two gaps alone don't show whether spin–orbit coupling has inverted the bands.", "Without spin–orbit coupling, a narrow gap in r²SCAN+rVV10 of a compound of Sb, Te, Hg or Tl can be too wide as well as too narrow.", "With spin–orbit coupling a gap in r²SCAN+rVV10 is usually too narrow, unless the bands are inverted, so it needn't be nearer the real one than the gap without."], "caution": "Some of these results are doubtful; see the notes after them.", "values": {"electron_mass_mₑ": 0.22, "electron_masses_by_direction_mₑ": {"in the ab plane": 0.18, "along c": 0.35}, "electron_density_of_states_mass_mₑ": 0.19, "effective_density_of_conduction_states_at_300_K_per_cm3": 2.1e+18, "conduction_bottom_at": "zone-boundary point k = (0, 0, 1.5)", "distance_to_the_next_conduction_band_eV": 0.26, "hole_mass_mₑ": 0.56, "hole_masses_by_direction_mₑ": {"in the ab plane": 0.55, "along c": 0.58}, "hole_density_of_states_mass_mₑ": 1.0, "effective_density_of_valence_states_at_300_K_per_cm3": 2.5e+19, "valence_top_at": "zone-boundary point k = (0, 0, 1.5)", "distance_to_the_next_valence_band_eV": 0.58}, "structure": {"cell": {"a": 4.233, "c": 55.56}, "sites": [["Sb", "6c", 0, 0, 0.0588], ["Sb", "6c", 0, 0, 0.1807], ["Te", "6c", 0, 0, 0.305], ["I", "6c", 0, 0, 0.4293]], "relaxed_in": "r²SCAN+rVV10", "starting_structure": "a calculated one, made by putting other elements into a structure from the Materials Project or the Crystallography Open Database and relaxing it with the learned potential PET-OMat"}, "ground_state": {"method": "r²SCAN+rVV10", "program": "dft", "energy_above_hull_meV_per_atom": 25, "magnetic_order": "none"}, "notes_on_the_results": {"notes": ["Spin–orbit coupling, which is left out, takes much of HSE06's gap, so the real masses may be far from these, and even several times lighter.", "Spin–orbit coupling may invert these bands, which would make these masses false.", "The remaining notes are on the crystal's structure and ground state.", "The crystal's relaxation moved far from the starting structure."]}, "run_times": {"this_property": ["r²SCAN+rVV10 single point with band energies (8 atoms, 100 k-points, bands at 28 k-points): 15 s on 4 vCPUs (Intel Xeon).", "r²SCAN+rVV10 single point with band energies, 5 runs (8 atoms, 100 k-points): from 8 s (bands at 98 k-points) to 29 s (bands at 252 k-points) on 16 vCPUs (Intel Xeon), summing to 81 s.", "BoltzTraP2, band interpolation and Boltzmann transport (8 atoms, 5 bands, 587 irreducible k-points): 11 s on 4 vCPUs (AMD EPYC).", "Together these used 23 vCPU-minutes."]}}